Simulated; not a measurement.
{"formula": "NbSe2", "space_group": "R3m", "property": "electron–phonon coupling and superconductivity", "method": {"name": "An attempt at harmonic phonons and their coupling to the electrons by linear response in r²SCAN, without spin–orbit coupling", "program": "dft", "known_error": "In our tests, several metals that have been made had an imaginary phonon in PBEsol, and of the 48 that didn't, three had one in r²SCAN."}, "notes": ["The run wasn't on the structure given, but on the one to which it relaxes again in r²SCAN without dispersion forces or moments.", "The remaining notes are on the crystal's structure and ground state.", "r²SCAN+rVV10 can give a metal moments that are too large, or that the real one lacks, and can choose the wrong order."], "caution": "The crystal's structure or ground state is in some doubt; see the notes after the results.", "structure": {"cell": {"a": 3.473, "c": 19.38}, "sites": [["Nb", "3a", 0, 0, 0], ["Se", "3a", 0, 0, 0.2474], ["Se", "3a", 0, 0, 0.4196]], "relaxed_in": "r²SCAN+rVV10", "starting_structure": "a measured one from the Crystallography Open Database"}, "values": {"electron_phonon_coupling_lambda": null, "superconducting_temperature_K": null}, "ground_state": {"method": "r²SCAN+rVV10", "program": "dft", "energy_above_hull_meV_per_atom": 0, "magnetic_order": "ferromagnetic", "kind_of_order_is_decided_in_this_method": false}, "notes_on_the_results": {"notes": ["No value is given. The ground state has moments, which a run in PBEsol didn't keep, and this calculation is of the crystal without them.", "In r²SCAN it has an imaginary harmonic phonon, of 8.1i meV at q = (0.4, 0, 1) in the reciprocal axes of the cell that is given. The crystal may distort, or be held by its atoms' own motion, or the functional may be wrong. In that phonon, Nb has 69% of the atoms' mean square displacement and Se 31%. That displacement is 73% in the plane of a and b and 27% along c. Of the mean square motion between Nb and its nearest neighbours (Se), 5% is along the bonds and the rest across them. The run stops at the first phonon past about 2.5i meV, so any that it hadn't reached may be more strongly imaginary.", "The remaining notes are on the crystal's structure and ground state.", "The magnetic order is undecided, since the lowest states are too close to rank with confidence.", "The gap depends on the order: in r²SCAN+rVV10 and on the same k-points, another state, with opposed spins and no net moment, has a gap of 0.26 eV."]}, "run_times": {"this_property": ["r²SCAN single point (3 atoms, 196 k-points): 5 s on 4 vCPUs (AMD EPYC).", "r²SCAN relaxation (3 atoms, 578 k-points, 6 steps): 11 s on 4 vCPUs (AMD EPYC).", "r²SCAN relaxation (3 atoms, 3,200 k-points, 2 steps): 7 s on 16 vCPUs (AMD EPYC).", "r²SCAN DFPT electron–phonon coupling with its ground state, Boltzmann resistivity and Eliashberg equations, stopped early after an imaginary phonon (3 atoms, 675 k-points, 25-point q-mesh): 9.0 min on 16 vCPUs (AMD EPYC).", "Together these used 2.5 vCPU-hours."]}}